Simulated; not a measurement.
{"formula": "K2SbF5", "space_group": "Cmcm", "property": "orbital make-up of the electronic states", "method": {"name": "r²SCAN, with Löwdin's projections of the states", "program": "our DFT code", "known_error": "In our tests on 61 crystals, our DFT code and VASP agreed within 0.05 eV on a centre and 1 point on a share nine times in ten, but another choice of orbitals often changes a share by 10 to 60% of itself, and typically moves a centre by 0.1 eV, or by 0.3 for an early metal's d and 0.7 for a metal's p."}, "notes": ["Our DFT code projects the states on free atoms' orbitals, made orthogonal by Löwdin's method, and our own script averages over energy, so counts and shares are approximate.", "A shell's centre is the mean energy of the middle 80% of its filled states, over all its element's atoms, and its marks are the means around their 10% and 90% points. Its count includes its share of the bonds, so a formally empty shell has one too.", "What a shell has below the lowest energy that is counted, as in the 2s bands of N, O and F, is left out, so its count can be short.", "Energies are from the valence-band top, and states are counted down to −12 eV, or −17 for K 3p and Sb 5s. A shell may have gaps between its marks, so its centre is a mean and needn't be a level. Weight in a distant band can pull a mark far out, and the centre too.", "The shares of the highest filled and the lowest empty state are means over any states that are degenerate with them. Those within 0.3 eV can differ, since a flatter band nearby can outweigh that state.", "The rest of the states lies in shells that aren't named, such as most elements' outer s, or in no orbital, as between the atoms. Most metals' empty p shells aren't projected on, so their neighbours' counts and shares take in part of that weight.", "These states are calculated without spin–orbit coupling, which would split Sb 5p.", "The remaining notes are on the crystal's structure and ground state.", "The gap of a halide in r²SCAN is typically 25 to 35% too narrow, by our tests."], "structure": {"cell": {"a": 6.225, "b": 13.275, "c": 6.55}, "sites": [["K", "4c", 0, 0.0612, 0.25], ["K", "4c", 0, 0.7441, 0.25], ["Sb", "4c", 0, 0.411, 0.25], ["F", "4c", 0, 0.2635, 0.25], ["F", "16h", 0.238, 0.381, 0.0337]], "relaxed_in": "r²SCAN", "starting_structure": "a measured one from the Crystallography Open Database"}, "values": {"filled_shells": {"K 3p": {"electrons_per_atom": 6.0, "centre_eV": -11.39, "lower_mark_eV": -11.6, "upper_mark_eV": -11.2}, "Sb 5s": {"electrons_per_atom": 1.6, "centre_eV": -5.23, "lower_mark_eV": -8.2, "upper_mark_eV": -0.1}, "Sb 5p": {"electrons_per_atom": 1.3, "centre_eV": -3.74, "lower_mark_eV": -5.0, "upper_mark_eV": -0.1}, "F 2p": {"electrons_per_atom": 5.7, "centre_eV": -3.24, "lower_mark_eV": -5.1, "upper_mark_eV": -2.2}}, "shares_within_0.3_eV_of_the_valence_band_top_percent": {"F 2p": 49, "Sb 5s": 30, "Sb 5p": 17, "the rest": 4}, "shares_within_0.3_eV_of_the_conduction_band_bottom_percent": {"Sb 5p": 60, "F 2p": 16, "Sb 5s": 2, "the rest": 22}, "shares_of_the_highest_filled_state_percent": {"F 2p": 46, "Sb 5s": 35, "Sb 5p": 18, "the rest": 2}, "shares_of_the_lowest_empty_state_percent": {"Sb 5p": 54, "F 2p": 15, "Sb 5s": 3, "the rest": 28}}, "ground_state": {"method": "r²SCAN", "program": "our DFT code", "energy_above_hull_meV_per_atom": 0, "magnetic_order": "none"}, "notes_on_the_results": {"notes": ["The highest energy at which K 3p holds most of the states is −11.23 eV, and the next band begins 2.90 eV above that."]}, "run_times": {"this_property": ["Our DFT code, r²SCAN single point with density of states (16 atoms, 100 k-points, 900-point k-mesh for the density of states): 25 s on 16 vCPUs (AMD EPYC)."]}}